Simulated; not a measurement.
{"formula": "C18H24F12N8NiP2", "space_group": "P-1", "property": "band gap", "method": {"name": "HSE06, without phonons or spin–orbit coupling, but for the values that name the coupling", "program": "dft", "known_error": "In our tests on crystals of molecules or rare-gas atoms, HSE06's gap was 2 to 4.6 eV narrower than our G₀W₀'s and 3.8 narrower than one measured band gap, though 0.3 above one edge of absorption."}, "notes": ["If this gap lies between the filled and the empty d levels of Ni, HSE06 may overstate it, since in pyrite it sets such levels over 1 eV farther apart than GW does (Zhang and Jiang, 2021, Front. Chem. 9, 747972).", "Coordinates of k are in the reciprocal axes of the conventional cell."], "structure": {"cell": {"a": 7.268, "b": 9.594, "c": 10.324, "alpha": 64.58, "beta": 69.71, "gamma": 75.93}, "sites": [["Ni", "1a", 0, 0, 0], ["C", "2i", 0.0567, 0.8148, 0.1539], ["C", "2i", 0.0582, 0.9541, 0.3049], ["C", "2i", 0.0927, 0.6011, 0.0653], ["C", "2i", 0.1223, 0.6644, 0.3757], ["C", "2i", 0.1338, 0.5701, 0.3055], ["C", "2i", 0.1772, 0.0859, 0.0332], ["C", "2i", 0.3198, 0.1381, 0.1685], ["C", "2i", 0.3782, 0.2374, 0.7789], ["C", "2i", 0.4078, 0.214, 0.0219], ["P", "2i", 0.4003, 0.7307, 0.6385], ["N", "2i", 0.0754, 0.8127, 0.2811], ["N", "2i", 0.0945, 0.6636, 0.1706], ["N", "2i", 0.1803, 0.0607, 0.1723], ["N", "2i", 0.3198, 0.18, 0.9412], ["H", "2i", 0.0454, 0.4484, 0.8984], ["H", "2i", 0.0951, 0.9951, 0.6752], ["H", "2i", 0.1132, 0.9272, 0.3994], ["H", "2i", 0.1107, 0.6925, 0.9552], ["H", "2i", 0.1489, 0.6407, 0.4799], ["H", "2i", 0.1742, 0.447, 0.3364], ["H", "2i", 0.2152, 0.5098, 0.0617], ["H", "2i", 0.3008, 0.3517, 0.7313], ["H", "2i", 0.349, 0.1553, 0.7434], ["H", "2i", 0.3457, 0.1304, 0.2679], ["H", "2i", 0.4648, 0.7511, 0.2616], ["H", "2i", 0.4748, 0.7127, 0.032], ["F", "2i", 0.1695, 0.7, 0.6934], ["F", "2i", 0.3439, 0.839, 0.7348], ["F", "2i", 0.3572, 0.8816, 0.4961], ["F", "2i", 0.3715, 0.2358, 0.4173], ["F", "2i", 0.4406, 0.5814, 0.7825], ["F", "2i", 0.4548, 0.6226, 0.5445]], "relaxed_in": "r²SCAN+rVV10", "starting_structure": "a measured one from the Crystallography Open Database"}, "values": {"band_gap_eV": 4.28, "gap_type": "direct", "valence_top_at": "zone-boundary point k = (0.5, 0.5, 0)", "conduction_bottom_at": "zone-boundary point k = (0.5, 0.5, 0)", "least_direct_gap_eV": 4.28, "band_gap_with_spin_orbit_eV": 4.25}, "ground_state": {"method": "r²SCAN+rVV10", "program": "dft", "energy_above_hull_meV_per_atom": 205, "band_gap_eV": 2.89, "magnetic_order": "none"}, "notes_on_the_results": {"notes": ["The gap with spin–orbit coupling is HSE06's, less the 0.03 eV that the coupling takes from the gap in r²SCAN on this structure.", "The remaining notes are on the crystal's structure and ground state.", "Its volume ends 6% smaller than in the measured structure from which it began. The calculation leaves out thermal and zero-point expansion."]}, "run_times": {"this_property": ["HSE06 single point with band energies (65 atoms, 18 k-points, bands at 6 k-points): 47 s on 32 vCPUs (Intel Xeon).", "r²SCAN single point, 2 runs (65 atoms): 21 s (24 k-points) and 39 s (72 k-points) on 16 vCPUs (Intel Xeon).", "r²SCAN single point with band energies, 2 runs (65 atoms, 24 k-points): 30 s (bands at 21 k-points) and 31 s (bands at 53 k-points) on 16 vCPUs (Intel Xeon).", "r²SCAN+SOC single point with band energies (65 atoms, 24 k-points, with a search for the band edges over many further k-points): 81 s on 16 vCPUs (Intel Xeon).", "Together these used 79 vCPU-minutes.", "Of these, the runs added for a study of the band edges with spin–orbit coupling (methods run: r²SCAN, r²SCAN+SOC) used 54 vCPU-minutes.", "A calculation may also rest on runs that weren't added for it."]}}